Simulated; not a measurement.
{"formula": "CuGaTeSe", "space_group": "Cc", "property": "self-trapping of a carrier as a small polaron", "of": {"carrier": "hole"}, "method": {"name": "r²SCAN+rVV10 supercell at one k-point, searched from several distortions in PBEsol, with the carrier's self-interaction avoided by taking its energy from an orbital of the distorted, neutral cell and its forces from a run with a twentieth of it", "program": "VASP 6.6.1, with our DFT code for the permittivities", "known_error": "In 34 cases in oxides and halides, of which only three were free holes, it agreed with measurement on whether a carrier traps itself."}, "notes": ["A starting distortion around a single atom was calculated for Cu, Te and Se, and for no other element.", "The values leave out spin–orbit coupling.", "The remaining notes are on the crystal's structure and ground state.", "r²SCAN+rVV10 puts Cu's and Ag's filled d levels too high, so such a compound's gap is typically 0.6 to 1.1 eV too narrow, and can close."], "values": {"trapping_energy_eV": 0.0}, "structure": {"cell": {"a": 8.189, "b": 8.187, "c": 7.026, "beta": 125.01}, "sites": [["Cu", "4a", 0, 0.138, 0], ["Ga", "4a", 0.0242, 0.3854, 0.4995], ["Te", "4a", 0.1337, 0.1195, 0.7503], ["Se", "4a", 0.1417, 0.3725, 0.2492]], "relaxed_in": "r²SCAN+rVV10", "starting_structure": "a calculated one from the Open Quantum Materials Database"}, "ground_state": {"method": "r²SCAN+rVV10", "program": "our DFT code", "energy_above_hull_meV_per_atom": 14, "magnetic_order": "none"}, "notes_on_the_results": {"notes": ["The supercell has 48 atoms, and its images lie 10.8 Å apart. In that cell, at one mean-value k-point, away from Γ, VASP relaxed seven starting distortions with PBEsol, in which none bound the hole, and then the likeliest of them with r²SCAN+rVV10. In r²SCAN+rVV10, at that k-point, the undistorted cell's highest filled orbital is 50% on Cu, 27% on Te and 19% on Se, counting only what lies within spheres about the atoms.", "No self-trapped hole was found. From the likeliest starting structure it spread too far to count as localised in both functionals, even when the forces that it exerts on the atoms were artificially increased. So the trapping energy is given as 0. A large polaron, wider than the cell, isn't ruled out."]}, "run_times": {"this_property": ["Our DFT code, r²SCAN single point, 2 runs (8 atoms): 7 s (60 k-points) and 16 s (200 k-points) on 4 vCPUs (AMD EPYC).", "Our DFT code, r²SCAN single point with band energies (8 atoms, 128 k-points, bands at 172 k-points): 19 s on 16 vCPUs (AMD EPYC).", "Our DFT code, r²SCAN single point with band energies (8 atoms, 128 k-points, bands at 5 k-points): 12 s on 4 vCPUs (AMD EPYC).", "Our DFT code, r²SCAN DFPT Γ-point phonons, permittivity and Born charges with their ground state (8 atoms, 200 k-points, further k-points of its own for the field's response): 4.8 min on 16 vCPUs (AMD EPYC)."]}}